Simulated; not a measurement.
{"formula": "MgGeN2", "space_group": "I-42d", "property": "point defect", "of": {"defect": "Gd on Mg's site"}, "method": {"name": "HSE06 supercell at one k-point, with the atoms held where r²SCAN left them after a search in PBEsol, and corrected for its size, with the 4f electrons of Gd held in the core, as many as Gd³⁺ has", "program": "VASP 6.6.1, with our DFT code for the band gap and the permittivities, and pydefect 0.10.1 for the correction", "known_error": "This sort of defect wasn't checked systematically, but donors' levels deeper than 0.1 eV were 0.3 eV from measured ones on average, and anion vacancies' 0.5 eV; any level at which the 4f shell of Gd gains or loses an electron is missing, and so is any charge that needs one."}, "notes": ["Charges from +1 to −1 were calculated, in a supercell of 80 atoms whose images lie 9.8 Å apart. There, at one mean-value k-point, away from Γ, VASP relaxed ten defect structures with PBEsol, and then, with r²SCAN, the best at each charge that the defect held. A relaxation stops, often at its first step in the second functional, once it is predicted to gain under 4 meV more in the first or 8 meV in the second, and that gain is counted. One that runs out of steps may have up to 50 meV left. The size correction (after Kumagai and Oba) uses a static permittivity of 8.3 to 9.7 by axis.", "Only the nearest neighbours are listed, so longer bonds may be left out.", "The remaining notes are on the crystal's structure and ground state.", "The gap in r²SCAN is typically 20 to 30% too narrow, by our tests."], "caution": "Some of these results are doubtful; see the notes after them.", "structure": {"cell": {"a": 4.681, "c": 8.559}, "sites": [["Mg", "4a", 0, 0, 0], ["Ge", "4b", 0, 0, 0.5], ["N", "8d", 0.2889, 0.25, 0.125]], "relaxed_in": "r²SCAN", "starting_structure": "a calculated one from the Alexandria database"}, "values": {"host_band_gap_eV": 3.96, "stable_charges": [1, 0], "transition_levels": [{"charges": "+1/0", "above_valence_band_eV": 3.91, "below_conduction_band_eV": 0.05, "kind": "shallow donor"}]}, "ground_state": {"method": "r²SCAN", "program": "our DFT code", "energy_above_hull_meV_per_atom": 27, "magnetic_order": "none"}, "notes_on_the_results": {"notes": ["VASP then ran HSE06 on two of the defect's structures and on the perfect cell, with the atoms held. Those are the states that were stable in r²SCAN or might become so, and the hybrid hasn't tested any other charge. The valence-band top is the perfect cell's highest level, moved by r²SCAN's step from its k-point to the true top, and the gap of 4.0 eV is HSE06's by our DFT code.", "As the Fermi level rises through the gap, the defect's charge goes from +1 to 0. (+1/0) is shallow: no deeper state of its electron was found, and a hydrogen-like model with a calculated band mass of 0.25 free-electron masses binds it by roughly 0.046 eV. No negative state was found to be stable in the gap.", "Counting from the valence-band top, the study from r²SCAN's energies, in the same gap, has (+1/0) shallow, about 0.046 eV from the conduction-band bottom by a hydrogen-like model.", "At a charge of +1, it has 4 N at 2.23 Å, where Mg had 4 N at 2.08 Å.", "In HSE06 some of the charge is in a band at a charge of 0, so that state is left out.", "The 4f electrons of Gd are held in the core, so any band edge, level or trapping that they would bring is left out. At a charge of −1 the extra electrons spread widely from each of the search's usual starting structures that settled in PBEsol, whose conduction band lies too low. So three distorted starting structures were relaxed again at a k-point where that band lies 0.67 eV higher. The lowest structure that kept those electrons localised was relaxed in r²SCAN at the usual k-point, and kept them there too.", "These further numbers aren't settled. A state at a charge of 0 isn't counted, since some of the charge is in a band. If it is counted, then by HSE06's own states, at +1 and 0, (+1/0) lies 0.61 eV inside the conduction band. The energy of so spread an electron depends on the cell. At its one k-point, the perfect crystal's lowest empty level lies 1.01 eV above the conduction-band bottom, and the electron gains up to 0.14 eV by exchange with itself.", "A shallow level's depth isn't the hybrid's own, since the model takes its mass and permittivity from the study in r²SCAN. HSE06 often makes so wide a gap too narrow, by a few tenths of an eV or, in the widest, by over 2 eV, so levels may lie further from one edge or both than is given, and one just inside the true gap may be missed.", "The remaining notes are on the crystal's structure and ground state.", "The crystal lies 27 meV per atom above another structure of this formula, one from the Materials Project in space group Pna2_1."]}, "run_times": {"this_property": ["Our DFT code, r²SCAN single point (8 atoms, 5×5×5 k-mesh): 5 s on 4 vCPUs (AMD EPYC).", "Our DFT code, HSE06 single point with band energies (8 atoms, 75 k-points, bands at 2 k-points): 18 s on 16 vCPUs (AMD EPYC).", "Our DFT code, r²SCAN single point with band energies (8 atoms, 6×6×6 k-mesh, bands at 4 k-points): 6 s on 4 vCPUs (AMD EPYC).", "Our DFT code, r²SCAN DFPT Γ-point phonons, permittivity and Born charges with their ground state (8 atoms, 5×5×5 k-mesh, further k-points of its own for the field's response): 35 s on 4 vCPUs (AMD EPYC).", "pydefect, finite-size charge corrections, 17 runs: 2 to 3 s each on 4 vCPUs, summing to 40 s.", "Its runs, timed or not, include those on the perfect crystal, and the semilocal search for the defect's structures."]}}